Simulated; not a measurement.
{"formula": "Pb6SeS5", "space_group": "C2/m", "property": "lattice thermal conductivity", "of": {"temperature_K": 600}, "method": {"name": "the phonons' Boltzmann equation with three-phonon, four-phonon and isotope scattering, and wave-like tunnelling between branches, on forces from r²SCAN+rVV10", "program": "The DFT code, phono3py 4.13 and FourPhonon 1.3, with our own scripts for the force constants", "known_error": "In our tests near 300 K, some in PBEsol, crystals that were too anharmonic for this method or had imaginary modes came out at 0.3 to 4 times the measured value."}, "notes": ["Se and S are ordered here on sites with like surroundings, over which a real sample may mix them at random. The conductivity is the ordered model's. Scattering by disorder is left out, so the disordered alloy's may be several times lower, above all where it mixes unlike masses.", "An element's sites are numbered in the order in which the structure lists them.", "Wavevectors q are in the reciprocal axes of the conventional cell. After ≡ comes the shortest equivalent one.", "The vibrations are calculated without spin–orbit coupling, which can shift them with such heavy atoms.", "The remaining notes are on the crystal's structure and ground state.", "The ground state's two gaps alone don't show whether spin–orbit coupling has inverted the bands.", "Without spin–orbit coupling, the gap in r²SCAN+rVV10 of a compound of Pb, Bi or Po can be far wider than the real one, as it is in PbTe and Bi₂Te₃.", "With spin–orbit coupling a gap in r²SCAN+rVV10 is usually too narrow, unless the bands are inverted, so it needn't be nearer the real one than the gap without."], "caution": "Some of these results are doubtful; see the notes after them.", "values": {"conductivity_W_per_m_K": null}, "structure": {"cell": {"a": 7.317, "b": 12.682, "c": 7.319, "beta": 109.51}, "sites": [["Pb", "4i", 0.2546, 0, 0.7455], ["Pb", "8j", 0.2459, 0.3303, 0.7476], ["Se", "2a", 0, 0, 0], ["S", "2d", 0, 0.5, 0.5], ["S", "4g", 0, 0.3321, 0], ["S", "4h", 0, 0.1639, 0.5]], "relaxed_in": "r²SCAN+rVV10", "starting_structure": "a calculated one from the Alexandria database"}, "ground_state": {"method": "r²SCAN+rVV10", "program": "dft", "energy_above_hull_meV_per_atom": 3, "magnetic_order": "none"}, "notes_on_the_results": {"notes": ["The conductivity isn't settled, since in displacements as large as thermal motion's at 600 K the cubic forces are 33.9% of the harmonic ones, and we trust force constants of the lattice at rest only up to 30%. The fitted force constants give no imaginary phonon.", "Its phonons' widths are on average 25.4% of their frequencies, counting none as over 100%, where we trust this perturbation theory only up to 8%. The solution itself came to 0.71 W/(m K), as a mean over directions. That and the figures below may be far off, and count as no values. In our tests, crystals that were too anharmonic mostly came out at 0.4 to 0.9 times their measured conductivities, but CuI at 4 times. The force constants were fitted to the forces in 118 randomly displaced supercells, with Born charges found by perturbation theory with r²SCAN.", "By direction, the solution came to 0.70 W/(m K) along a, 0.72 along b and 0.71 along c.", "The heat capacity is 1.54 MJ/(m³ K). In displacements as large as classical thermal motion's, the cubic forces are 34% of the harmonic ones. The strongest bonds set that figure, which says little of a loosely held atom. Over all the modes, most of which carry little heat, the phonons' widths are on average 25.4% of their frequencies. Four-phonon collisions make 35% of the scattering of those that carry the heat.", "Half of the heat is carried by phonons below 41 cm⁻¹, and nine tenths below 135, in a spectrum that reaches 237. Half is carried by free paths of over 1.3 nm, in modes that hold 3.7% of the heat capacity. Half is carried by phonons that are faster than 1.5 km/s, and half by those that live longer than 0.93 ps. These medians follow whichever modes still carry the heat, so more scattering can raise them.", "By frequency, in steps of 20 cm⁻¹ from zero, the shares of the heat are 24, 26, 8, 12, 7, 10, 5, 3 and 2%, with 4% above 180. By branch, counted from the lowest at each wavevector, the first 6 carry 26, 12, 13, 1, 1 and 1%, and the other 30 together 47%.", "These are the 8 modes with the largest shares of the heat on this mesh of 810 wavevectors, each with its number of equivalent wavevectors, its frequency, speed and lifetime, and their joint share: branch 3 at q = (0, 0, 1/9), ×2, 17 cm⁻¹, 3.2 km/s, 10 ps, 2.0%; branch 1 at q = (0, 1/5, 1/9), ×4, 11 cm⁻¹, 1.5 km/s, 26 ps, 1.9%; branch 3 at q = (1/9, 0, 0), ×2, 17 cm⁻¹, 3.2 km/s, 9.4 ps, 1.8%; branch 1 at q = (1/9, 1/5, 0), ×4, 11 cm⁻¹, 1.5 km/s, 23 ps, 1.7%; branch 1 at q = (0, 1/5, 0), ×2, 8 cm⁻¹, 1.4 km/s, 46 ps, 1.7%; branch 3 at q = (0, 1/5, 0), ×2, 18 cm⁻¹, 3.5 km/s, 7.0 ps, 1.6%; branch 1 at q = (1/9, 0, −1/9), ×2, 9 cm⁻¹, 1.3 km/s, 34 ps, 1.1%; branch 2 at q = (1/9, 0, −1/9), ×2, 9 cm⁻¹, 1.3 km/s, 31 ps, 1.1%. The modes nearest Γ also stand for the longer waves that the mesh misses, so their shares, and those of the lowest frequencies, depend on the mesh. The four-phonon rates are sampled at random, so the lifetime and share of a mode that is scattered mostly that way can be far off.", "It would be 29% higher without four-phonon scattering, the same with one isotope of each element, and 1% lower by relaxation times, which treat every collision as resisting the flow. Tunnelling between modes gives 56% of it, or 0.39 W/(m K), which is left out of the shares of the heat above. Our own correction for the longest sound waves, which phono3py's mesh samples poorly, gives 4% of the conductivity. In grains of 100 nm, whose walls scatter every phonon, it is 0.68 W/(m K), or 96% as much. That includes 0.39 W/(m K) of tunnelling, which was calculated again with the walls' scattering added to the modes' widths. Of the heat in those grains, tunnelling aside, half is carried below 46 cm⁻¹ and nine tenths below 139, and the lowest three branches carry 47%. Tunnelling isn't calculated again for the mean values without four-phonon scattering and with one isotope of each element, but is held at 0.39 W/(m K).", "By the fitted force constants, the lowest optical mode at Γ is 43 cm⁻¹, with 72% of its kinetic energy on Pb (41% on Pb1 and 31% on Pb2), 16% on S and 12% on Se; and the lowest mode of the waves that double the cell, at the zone-boundary point q = (1, 0, 0) ≡ (0, 1, 0), is 32 cm⁻¹, with 96% of its kinetic energy on Pb (95% on Pb2). Under 40 cm⁻¹ the fit can be off by tens of cm⁻¹, and can hide a weak instability. A mode can be low because its atoms are heavy, so these shares needn't show which atom is held most loosely.", "At 600 K its phonons are strongly damped. Heat then also shifts their frequencies, which is left out, and can change the value by a third or more. This cell is nearly made up of copies of a smaller one, whose branches it folds together, so tunnelling's share isn't settled. In our test, on structures that a learned potential relaxed and with its forces, practically pure MgO, Si and AlN in cells of 16 to 64 atoms got 11 to 25% less conductivity than in their own cells, and up to 22% of it counted as tunnelling, against under 1%.", "A separate calculation of its harmonic spectrum, by frozen waves, found no imaginary mode at its own wavevectors."]}, "run_times": {"this_property": ["Drawing of randomly displaced supercells: 1 s on 4 vCPUs (Intel Xeon).", "r²SCAN+rVV10 single point, 122 runs: from 12 s (60 atoms, 4 k-points) to 1.7 min (60 atoms, 16 k-points) on 16 vCPUs (Intel Xeon), summing to 76 min.", "r²SCAN DFPT permittivity and Born charges with their ground state (12 atoms, 5×5×5 k-mesh, further k-points of its own for the field's response): 8.7 min on 16 vCPUs (Intel Xeon).", "phono3py and FourPhonon, phonon Boltzmann transport with three-phonon scattering and randomly sampled four-phonon processes, after a fit of force constants to given forces (12 atoms, 810 three-phonon q-points): 7.0 min on 16 vCPUs (AMD EPYC).", "Together these used 24 vCPU-hours."]}}